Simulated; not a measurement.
{"series": "A molecule parts over two of the surface's atoms (the etchant: HF; the proton's relay: none; the atoms to which its halves are drawn: a cation and N)", "what_changes": "the surface and its site", "about": "These values are gathered from the members' own records, and the series may have further members that aren't given here. A pair of members is compared in the methods that have both. The methods disagree on it if two put it in opposite orders, each by more than any stated margin, and it's otherwise too close to tell if one is within that margin. Signs are counted likewise. A percentage is null where the mean size is within the margin. Agreement between methods doesn't show that they're right.", "quantities": [{"quantity": "the barrier from the lowest earlier minimum on the surface to the saddle, in eV", "methods_and_checks": [{"for": ["bare TiN(100); Ti and N", "bare ZrN(100); Zr and N", "bare cubic TaN(100), distorted; Ta and N", "bare tetragonal W₂N(001), of the β-Mo₂N type; W and N", "bare β-Mo₂N(001); Mo and N"], "about": "Plane-wave PAW DFT on slabs in the DFT code, with no zero-point terms. A learned potential proposed the structures, r²SCAN+rVV10 converged them, and any other method is a single point on those. This sort of step hasn't been checked against measurements. Where 17 saddles from the same search were set against experiments, mostly for small molecules on silicon and metals, r²SCAN+rVV10's energy from the gas was off by 0.38 eV on average (70% of their mean size), and too low in 16. In a related check of 14 measured bonds of H, O, Cl and I atoms to metals, r²SCAN+rVV10 overbound by a mean 12% (28% in the four with a halogen), where RPBE erred by 5%. RPBE has no dispersion term, so can put a state that dispersion binds, as it does a large adsorbed molecule, far too high. The methods' agreement is therefore also counted without it."}, {"for": ["bare β-Si₃N₄(0001); Si and N"], "about": "Plane-wave PAW DFT on slabs in the DFT code, with no zero-point terms. A learned potential proposed the structures, r²SCAN+rVV10 converged them, and any other method is a single point on those. This sort of step hasn't been checked against measurements. Where 17 saddles from the same search were set against experiments, mostly for small molecules on silicon and metals, r²SCAN+rVV10's energy from the gas was off by 0.38 eV on average (70% of their mean size), and too low in 16. RPBE has no dispersion term, so can put a state that dispersion binds, as it does a large adsorbed molecule, far too high. The methods' agreement is therefore also counted without it."}], "members": [{"member": "bare TiN(100); Ti and N", "note": "A path with no barrier was found."}, {"member": "bare ZrN(100); Zr and N", "note": "A path with no barrier was found."}, {"member": "bare cubic TaN(100), distorted; Ta and N", "note": "A path with no barrier was found."}, {"member": "bare tetragonal W₂N(001), of the β-Mo₂N type; W and N", "note": "Its own record lists a doubt.", "r²SCAN+rVV10": 0.2, "rev-vdW-DF2": 0.22, "RPBE": 0.23}, {"member": "bare β-Mo₂N(001); Mo and N", "note": "Its own record lists a doubt.", "r²SCAN+rVV10": 0.07, "rev-vdW-DF2": 0.1, "RPBE": 0.13}, {"member": "bare β-Si₃N₄(0001); Si and N", "note": "A path with no barrier was found."}], "agreement": {"margin": 0.03, "all methods but RPBE": {"on_each_member's_sign": {"agree": 2, "disagree": 0}, "on_each_pair's_order": {"agree": 1, "disagree": 0}}, "all methods": {"on_each_member's_sign": {"agree": 2, "disagree": 0}, "on_each_pair's_order": {"agree": 1, "disagree": 0}}, "rev-vdW-DF2 against r²SCAN+rVV10": {"on_each_member's_sign": {"agree": 2, "disagree": 0}, "on_each_pair's_order": {"agree": 1, "disagree": 0}, "mean_difference": 0.025, "mean_absolute_difference_as_percent_of_the_mean_size": 18.5, "mean_absolute_difference_in_changes_between_members_as_percent_of_their_mean_size": 7.7}, "RPBE against r²SCAN+rVV10": {"on_each_member's_sign": {"agree": 2, "disagree": 0}, "on_each_pair's_order": {"agree": 1, "disagree": 0}, "mean_difference": 0.045, "mean_absolute_difference_as_percent_of_the_mean_size": 33.3, "mean_absolute_difference_in_changes_between_members_as_percent_of_their_mean_size": 23.1}}}, {"quantity": "the largest rise on the whole way from the reactants to the products, any desorption included, in eV", "methods_and_checks": [{"for": ["bare TiN(100); Ti and N", "bare ZrN(100); Zr and N", "bare cubic TaN(100), distorted; Ta and N", "bare tetragonal W₂N(001), of the β-Mo₂N type; W and N", "bare β-Mo₂N(001); Mo and N"], "about": "Plane-wave PAW DFT on slabs in the DFT code, with no zero-point terms. A learned potential proposed the structures, r²SCAN+rVV10 converged them, and any other method is a single point on those. This sort of step hasn't been checked against measurements. Where 17 saddles from the same search were set against experiments, mostly for small molecules on silicon and metals, r²SCAN+rVV10's energy from the gas was off by 0.38 eV on average (70% of their mean size), and too low in 16. In a related check of 14 measured bonds of H, O, Cl and I atoms to metals, r²SCAN+rVV10 overbound by a mean 12% (28% in the four with a halogen), where RPBE erred by 5%. RPBE has no dispersion term, so can put a state that dispersion binds, as it does a large adsorbed molecule, far too high. The methods' agreement is therefore also counted without it."}, {"for": ["bare β-Si₃N₄(0001); Si and N"], "about": "Plane-wave PAW DFT on slabs in the DFT code, with no zero-point terms. A learned potential proposed the structures, r²SCAN+rVV10 converged them, and any other method is a single point on those. This sort of step hasn't been checked against measurements. Where 17 saddles from the same search were set against experiments, mostly for small molecules on silicon and metals, r²SCAN+rVV10's energy from the gas was off by 0.38 eV on average (70% of their mean size), and too low in 16. RPBE has no dispersion term, so can put a state that dispersion binds, as it does a large adsorbed molecule, far too high. The methods' agreement is therefore also counted without it."}], "members": [{"member": "bare TiN(100); Ti and N", "note": "No saddle was found. Its own record lists a doubt.", "r²SCAN+rVV10": 0.0}, {"member": "bare ZrN(100); Zr and N", "note": "No saddle was found. Its own record lists a doubt.", "r²SCAN+rVV10": 0.0}, {"member": "bare cubic TaN(100), distorted; Ta and N", "note": "No saddle was found. Its own record lists a doubt.", "r²SCAN+rVV10": 0.0}, {"member": "bare tetragonal W₂N(001), of the β-Mo₂N type; W and N", "note": "Its own record lists a doubt.", "r²SCAN+rVV10": 0.2, "rev-vdW-DF2": 0.22, "RPBE": 0.23}, {"member": "bare β-Mo₂N(001); Mo and N", "note": "Its own record lists a doubt.", "r²SCAN+rVV10": 0.07, "rev-vdW-DF2": 0.1, "RPBE": 0.13}, {"member": "bare β-Si₃N₄(0001); Si and N", "note": "No saddle was found. Its own record lists a doubt.", "r²SCAN+rVV10": 0.0}], "agreement": {"margin": 0.03, "all methods but RPBE": {"on_each_member's_sign": {"agree": 2, "disagree": 0}, "on_each_pair's_order": {"agree": 1, "disagree": 0}}, "all methods": {"on_each_member's_sign": {"agree": 2, "disagree": 0}, "on_each_pair's_order": {"agree": 1, "disagree": 0}}, "rev-vdW-DF2 against r²SCAN+rVV10": {"on_each_member's_sign": {"agree": 2, "disagree": 0}, "on_each_pair's_order": {"agree": 1, "disagree": 0}, "mean_difference": 0.025, "mean_absolute_difference_as_percent_of_the_mean_size": 18.5, "mean_absolute_difference_in_changes_between_members_as_percent_of_their_mean_size": 7.7}, "RPBE against r²SCAN+rVV10": {"on_each_member's_sign": {"agree": 2, "disagree": 0}, "on_each_pair's_order": {"agree": 1, "disagree": 0}, "mean_difference": 0.045, "mean_absolute_difference_as_percent_of_the_mean_size": 33.3, "mean_absolute_difference_in_changes_between_members_as_percent_of_their_mean_size": 23.1}}}, {"quantity": "the saddle's energy from the gas, in eV", "methods_and_checks": [{"for": ["bare TiN(100); Ti and N", "bare ZrN(100); Zr and N", "bare cubic TaN(100), distorted; Ta and N", "bare tetragonal W₂N(001), of the β-Mo₂N type; W and N", "bare β-Mo₂N(001); Mo and N"], "about": "Plane-wave PAW DFT on slabs in the DFT code, with no zero-point terms. A learned potential proposed the structures, r²SCAN+rVV10 converged them, and any other method is a single point on those. This sort of step hasn't been checked against measurements. Where 17 saddles from the same search were set against experiments, mostly for small molecules on silicon and metals, r²SCAN+rVV10's energy from the gas was off by 0.38 eV on average (70% of their mean size), and too low in 16. In a related check of 14 measured bonds of H, O, Cl and I atoms to metals, r²SCAN+rVV10 overbound by a mean 12% (28% in the four with a halogen), where RPBE erred by 5%. RPBE has no dispersion term, so can put a state that dispersion binds, as it does a large adsorbed molecule, far too high. The methods' agreement is therefore also counted without it."}, {"for": ["bare β-Si₃N₄(0001); Si and N"], "about": "Plane-wave PAW DFT on slabs in the DFT code, with no zero-point terms. A learned potential proposed the structures, r²SCAN+rVV10 converged them, and any other method is a single point on those. This sort of step hasn't been checked against measurements. Where 17 saddles from the same search were set against experiments, mostly for small molecules on silicon and metals, r²SCAN+rVV10's energy from the gas was off by 0.38 eV on average (70% of their mean size), and too low in 16. RPBE has no dispersion term, so can put a state that dispersion binds, as it does a large adsorbed molecule, far too high. The methods' agreement is therefore also counted without it."}], "members": [{"member": "bare TiN(100); Ti and N", "note": "A path with no barrier was found."}, {"member": "bare ZrN(100); Zr and N", "note": "A path with no barrier was found."}, {"member": "bare cubic TaN(100), distorted; Ta and N", "note": "A path with no barrier was found."}, {"member": "bare tetragonal W₂N(001), of the β-Mo₂N type; W and N", "note": "Its own record lists a doubt.", "r²SCAN+rVV10": -0.42, "rev-vdW-DF2": -0.24, "RPBE": 0.13}, {"member": "bare β-Mo₂N(001); Mo and N", "note": "Its own record lists a doubt.", "r²SCAN+rVV10": -0.46, "rev-vdW-DF2": -0.29, "RPBE": 0.07}, {"member": "bare β-Si₃N₄(0001); Si and N", "note": "A path with no barrier was found."}], "agreement": {"margin": 0.03, "all methods but RPBE": {"on_each_member's_sign": {"agree": 2, "disagree": 0}, "on_each_pair's_order": {"agree": 1, "disagree": 0}}, "all methods": {"on_each_member's_sign": {"agree": 0, "disagree": 2}, "on_each_pair's_order": {"agree": 1, "disagree": 0}}, "rev-vdW-DF2 against r²SCAN+rVV10": {"on_each_member's_sign": {"agree": 2, "disagree": 0}, "on_each_pair's_order": {"agree": 1, "disagree": 0}, "mean_difference": 0.175, "mean_absolute_difference_as_percent_of_the_mean_size": 39.8, "mean_absolute_difference_in_changes_between_members_as_percent_of_their_mean_size": 25.0}, "RPBE against r²SCAN+rVV10": {"on_each_member's_sign": {"agree": 0, "disagree": 2}, "on_each_pair's_order": {"agree": 1, "disagree": 0}, "mean_difference": 0.54, "mean_absolute_difference_as_percent_of_the_mean_size": 122.7, "mean_absolute_difference_in_changes_between_members_as_percent_of_their_mean_size": 50.0}}}, {"quantity": "the reaction energy, in eV", "methods_and_checks": [{"for": ["bare TiN(100); Ti and N", "bare ZrN(100); Zr and N", "bare cubic TaN(100), distorted; Ta and N", "bare tetragonal W₂N(001), of the β-Mo₂N type; W and N", "bare β-Mo₂N(001); Mo and N"], "about": "Plane-wave PAW DFT on slabs in the DFT code, with no zero-point terms. A learned potential proposed the structures, r²SCAN+rVV10 converged them, and any other method is a single point on those. This sort of step hasn't been checked against measurements. Where 17 saddles from the same search were set against experiments, mostly for small molecules on silicon and metals, r²SCAN+rVV10's energy from the gas was off by 0.38 eV on average (70% of their mean size), and too low in 16. In a related check of 14 measured bonds of H, O, Cl and I atoms to metals, r²SCAN+rVV10 overbound by a mean 12% (28% in the four with a halogen), where RPBE erred by 5%. RPBE has no dispersion term, so can put a state that dispersion binds, as it does a large adsorbed molecule, far too high. The methods' agreement is therefore also counted without it."}, {"for": ["bare β-Si₃N₄(0001); Si and N"], "about": "Plane-wave PAW DFT on slabs in the DFT code, with no zero-point terms. A learned potential proposed the structures, r²SCAN+rVV10 converged them, and any other method is a single point on those. This sort of step hasn't been checked against measurements. Where 17 saddles from the same search were set against experiments, mostly for small molecules on silicon and metals, r²SCAN+rVV10's energy from the gas was off by 0.38 eV on average (70% of their mean size), and too low in 16. RPBE has no dispersion term, so can put a state that dispersion binds, as it does a large adsorbed molecule, far too high. The methods' agreement is therefore also counted without it."}], "members": [{"member": "bare TiN(100); Ti and N", "note": "Its own record lists a doubt. Its path ends as F (on 1 Ti) + H (on 1 N).", "r²SCAN+rVV10": -1.3, "rev-vdW-DF2": -1.08, "RPBE": -0.73}, {"member": "bare ZrN(100); Zr and N", "note": "Its own record lists a doubt. Its path ends as F (on 1 Zr) + H (on 1 N).", "r²SCAN+rVV10": -1.76, "rev-vdW-DF2": -1.52, "RPBE": -1.21}, {"member": "bare cubic TaN(100), distorted; Ta and N", "note": "Its own record lists a doubt. Its path ends as F (on 1 Ta) + H (on 1 N). It's to the lowest product found, which is at another bond or site than the path. The path's own is -1.65 eV in r²SCAN+rVV10. The lowest product also has Ta34–N93 parted, which its energy includes. The lowest product found is another form of F (on 1 Ta) + H (on 1 N). ", "r²SCAN+rVV10": -2.27, "rev-vdW-DF2": -1.99, "RPBE": -1.72}, {"member": "bare tetragonal W₂N(001), of the β-Mo₂N type; W and N", "note": "Its own record lists a doubt. Its path ends as F (on 1 W) + H (on 1 N).", "r²SCAN+rVV10": -1.84, "rev-vdW-DF2": -1.55, "RPBE": -1.29}, {"member": "bare β-Mo₂N(001); Mo and N", "note": "Its own record lists a doubt. Its path ends as F (on 1 Mo) + H (on 1 N).", "r²SCAN+rVV10": -1.29, "rev-vdW-DF2": -1.06, "RPBE": -0.76}, {"member": "bare β-Si₃N₄(0001); Si and N", "note": "Its own record lists a doubt. Its path ends as F (on 1 Si) + H (on 1 N). It's to the lowest product found, which is at another bond or site than the path. The path's own is -3.80 eV in r²SCAN+rVV10.", "r²SCAN+rVV10": -4.25, "HSE06-D3(BJ)": -4.16, "rev-vdW-DF2": -3.9, "RPBE": -3.51, "ωB97M-V": -4.21}], "agreement": {"margin": 0.03, "all methods but RPBE": {"on_each_member's_sign": {"agree": 6, "disagree": 0}, "on_each_pair's_order": {"agree": 13, "disagree": 0, "too_close_to_tell": 2}}, "all methods": {"on_each_member's_sign": {"agree": 6, "disagree": 0}, "on_each_pair's_order": {"agree": 13, "disagree": 0, "too_close_to_tell": 2}}, "rev-vdW-DF2 against r²SCAN+rVV10": {"on_each_member's_sign": {"agree": 6, "disagree": 0}, "on_each_pair's_order": {"agree": 13, "disagree": 0, "too_close_to_tell": 2}, "mean_difference": 0.268, "mean_absolute_difference_as_percent_of_the_mean_size": 12.7, "mean_absolute_difference_in_changes_between_members_as_percent_of_their_mean_size": 4.9}, "RPBE against r²SCAN+rVV10": {"on_each_member's_sign": {"agree": 6, "disagree": 0}, "on_each_pair's_order": {"agree": 14, "disagree": 0, "too_close_to_tell": 1}, "mean_difference": 0.582, "mean_absolute_difference_as_percent_of_the_mean_size": 27.5, "mean_absolute_difference_in_changes_between_members_as_percent_of_their_mean_size": 6.2}}}, {"quantity": "the adsorption energy, in eV", "methods_and_checks": ["Plane-wave PAW DFT on slabs in the DFT code, with no zero-point terms. A learned potential proposed the structures, r²SCAN+rVV10 converged them, and any other method is a single point on those. This sort of step hasn't been checked against measurements. Where 17 saddles from the same search were set against experiments, mostly for small molecules on silicon and metals, r²SCAN+rVV10's energy from the gas was off by 0.38 eV on average (70% of their mean size), and too low in 16. In a related check of 14 measured bonds of H, O, Cl and I atoms to metals, r²SCAN+rVV10 overbound by a mean 12% (28% in the four with a halogen), where RPBE erred by 5%. RPBE has no dispersion term, so can put a state that dispersion binds, as it does a large adsorbed molecule, far too high. The methods' agreement is therefore also counted without it."], "members": [{"member": "bare tetragonal W₂N(001), of the β-Mo₂N type; W and N", "note": "Its own record lists a doubt.", "r²SCAN+rVV10": -0.62, "rev-vdW-DF2": -0.46, "RPBE": -0.1}, {"member": "bare β-Mo₂N(001); Mo and N", "note": "Its own record lists a doubt.", "r²SCAN+rVV10": -0.52, "rev-vdW-DF2": -0.39, "RPBE": -0.06}], "agreement": {"margin": 0.03, "all methods but RPBE": {"on_each_member's_sign": {"agree": 2, "disagree": 0}, "on_each_pair's_order": {"agree": 1, "disagree": 0}}, "all methods": {"on_each_member's_sign": {"agree": 2, "disagree": 0}, "on_each_pair's_order": {"agree": 1, "disagree": 0}}, "rev-vdW-DF2 against r²SCAN+rVV10": {"on_each_member's_sign": {"agree": 2, "disagree": 0}, "on_each_pair's_order": {"agree": 1, "disagree": 0}, "mean_difference": 0.145, "mean_absolute_difference_as_percent_of_the_mean_size": 25.4, "mean_absolute_difference_in_changes_between_members_as_percent_of_their_mean_size": 30.0}, "RPBE against r²SCAN+rVV10": {"on_each_member's_sign": {"agree": 2, "disagree": 0}, "on_each_pair's_order": {"agree": 1, "disagree": 0}, "mean_difference": 0.49, "mean_absolute_difference_as_percent_of_the_mean_size": 86.0, "mean_absolute_difference_in_changes_between_members_as_percent_of_their_mean_size": 60.0}}}]}